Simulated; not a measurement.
{"series": "Wet etching of Si(OH)₃–CH₂SiH₃, with 4 further water molecules", "what_changes": "the etchant", "about": "These values are gathered from the members' own records, and the series may have further members that aren't given here. A pair of members is compared in the methods that have both. The methods disagree on it if two put it in opposite orders, each by more than any stated margin, and it's otherwise too close to tell if one is within that margin. Signs are counted likewise. A percentage is null where the mean size is within the margin. Agreement between methods doesn't show that they're right.", "quantities": [{"quantity": "the free-energy barrier at 25 °C, in kJ/mol, as the largest rise from the separate reactants, their complex or an intermediate", "methods_and_checks": ["Each cluster is a free molecule, whose name gives the bond that breaks after a dash, or as atoms 1 and 2 of its SMILES, and one step's rate isn't a film's etch rate. The functionals' values are def2-TZVPD single points by PySCF 2.15.1, in SMD water unless another continuum is named, on B3LYP-D4's structures, which a learned potential proposed, and with B3LYP-D4's vibrations. Any CCSD(T) is Psi4 1.11's DLPNO, with MP2's correction to the basis limit and ωB97M-V's solvation. The separate reactants are the cluster alone, and the etchant with its waters, each at 1 mol/L but for water, which is pure. Every method's barrier is along the path whose top is the lowest found by ωB97M-V, though it may start from a minimum beside that path, and every method's highest free energy is on that same path, which needn't be the lowest by the other methods. These calculations missed their check against measurements. ωB97M-V's barriers are 13 kJ/mol (17%) off on average for molecules in water, and order 49 of 53 clearly different pairs rightly, but its differences are about as far off as the measured ones are large. Against films' etch rates it's 27 kJ/mol (30%) off for Si, Ge and their compounds, and 44 (54%) too low for metals' oxides. It orders only 24 of 35 clear pairs of films rightly, and wrongly makes nitride faster than silica in dilute HF, and Ge slower than Si in H₂O₂.", {"for": ["OH⁻", "H₃O⁺ (hydrolysis)"], "about": "Water's own path also runs in such a bath, so a barrier above water's doesn't mean that this etchant slows the step."}, {"for": ["H₃O⁺ (hydrolysis)"], "about": "H₃O⁺ has to stay beside the bond, and one of its own few waters attacks, so its barrier is probably higher than in a bath. "}], "members": [{"member": "water", "note": "Associative.", "ωB97M-V": 181.7, "PBE0-D3(BJ)": 171.9, "r²SCAN-D4": 163.7, "LC-ωPBE-D3(BJ)": 191.6, "ωB97M-V in C-PCM": 189.7}, {"member": "OH⁻", "note": "Associative. Its record lists a doubt.", "ωB97M-V": 104.5, "PBE0-D3(BJ)": 108.1, "r²SCAN-D4": 107.0, "LC-ωPBE-D3(BJ)": 118.3, "ωB97M-V in C-PCM": 100.9}, {"member": "H₃O⁺ (hydrolysis)", "note": "Direct.", "ωB97M-V": 160.7, "PBE0-D3(BJ)": 151.2, "r²SCAN-D4": 142.6, "LC-ωPBE-D3(BJ)": 162.3, "ωB97M-V in C-PCM": 156.8}, {"member": "HF", "note": "Dissociative.", "ωB97M-V": 160.2, "PBE0-D3(BJ)": 152.2, "r²SCAN-D4": 140.8, "LC-ωPBE-D3(BJ)": 160.2, "ωB97M-V in C-PCM": 163.5}, {"member": "F⁻", "note": "Associative.", "ωB97M-V": 153.9, "PBE0-D3(BJ)": 151.5, "r²SCAN-D4": 140.8, "LC-ωPBE-D3(BJ)": 174.2, "ωB97M-V in C-PCM": 140.8}, {"member": "HF₂⁻", "note": "Associative.", "ωB97M-V": 151.0, "PBE0-D3(BJ)": 141.4, "r²SCAN-D4": 132.7, "LC-ωPBE-D3(BJ)": 164.6, "ωB97M-V in C-PCM": 141.2}], "agreement": {"margin": 4.0, "all methods": {"on_each_member's_sign": {"agree": 6, "disagree": 0}, "on_each_pair's_order": {"agree": 9, "disagree": 3, "too_close_to_tell": 3}}, "PBE0-D3(BJ) against ωB97M-V": {"on_each_member's_sign": {"agree": 6, "disagree": 0}, "on_each_pair's_order": {"agree": 11, "disagree": 0, "too_close_to_tell": 4}, "mean_difference": -5.95, "mean_absolute_difference_as_percent_of_the_mean_size": 4.7, "mean_absolute_difference_in_changes_between_members_as_percent_of_their_mean_size": 21.4}, "r²SCAN-D4 against ωB97M-V": {"on_each_member's_sign": {"agree": 6, "disagree": 0}, "on_each_pair's_order": {"agree": 11, "disagree": 0, "too_close_to_tell": 4}, "mean_difference": -14.1, "mean_absolute_difference_as_percent_of_the_mean_size": 9.8, "mean_absolute_difference_in_changes_between_members_as_percent_of_their_mean_size": 29.7}, "LC-ωPBE-D3(BJ) against ωB97M-V": {"on_each_member's_sign": {"agree": 6, "disagree": 0}, "on_each_pair's_order": {"agree": 9, "disagree": 3, "too_close_to_tell": 3}, "mean_difference": 9.87, "mean_absolute_difference_as_percent_of_the_mean_size": 6.5, "mean_absolute_difference_in_changes_between_members_as_percent_of_their_mean_size": 33.6}, "ωB97M-V in C-PCM against ωB97M-V": {"on_each_member's_sign": {"agree": 6, "disagree": 0}, "on_each_pair's_order": {"agree": 13, "disagree": 0, "too_close_to_tell": 2}, "mean_difference": -3.18, "mean_absolute_difference_as_percent_of_the_mean_size": 4.6, "mean_absolute_difference_in_changes_between_members_as_percent_of_their_mean_size": 34.4}}}, {"quantity": "the path's highest free energy above the separate reactants at 25 °C, in kJ/mol", "methods_and_checks": ["Each cluster is a free molecule, whose name gives the bond that breaks after a dash, or as atoms 1 and 2 of its SMILES, and one step's rate isn't a film's etch rate. The functionals' values are def2-TZVPD single points by PySCF 2.15.1, in SMD water unless another continuum is named, on B3LYP-D4's structures, which a learned potential proposed, and with B3LYP-D4's vibrations. Any CCSD(T) is Psi4 1.11's DLPNO, with MP2's correction to the basis limit and ωB97M-V's solvation. The separate reactants are the cluster alone, and the etchant with its waters, each at 1 mol/L but for water, which is pure. Every method's barrier is along the path whose top is the lowest found by ωB97M-V, though it may start from a minimum beside that path, and every method's highest free energy is on that same path, which needn't be the lowest by the other methods. These calculations missed their check against measurements. ωB97M-V's barriers are 13 kJ/mol (17%) off on average for molecules in water, and order 49 of 53 clearly different pairs rightly, but its differences are about as far off as the measured ones are large. Against films' etch rates it's 27 kJ/mol (30%) off for Si, Ge and their compounds, and 44 (54%) too low for metals' oxides. It orders only 24 of 35 clear pairs of films rightly, and wrongly makes nitride faster than silica in dilute HF, and Ge slower than Si in H₂O₂.", {"for": ["OH⁻", "H₃O⁺ (hydrolysis)"], "about": "Water's own path also runs in such a bath, so a barrier above water's doesn't mean that this etchant slows the step."}, {"for": ["H₃O⁺ (hydrolysis)"], "about": "H₃O⁺ has to stay beside the bond, and one of its own few waters attacks, so its barrier is probably higher than in a bath. "}], "members": [{"member": "water", "ωB97M-V": 181.7, "PBE0-D3(BJ)": 171.9, "r²SCAN-D4": 163.7, "LC-ωPBE-D3(BJ)": 191.6, "ωB97M-V in C-PCM": 189.7}, {"member": "OH⁻", "ωB97M-V": 96.7, "PBE0-D3(BJ)": 97.2, "r²SCAN-D4": 93.5, "LC-ωPBE-D3(BJ)": 115.7, "ωB97M-V in C-PCM": 86.5}, {"member": "H₃O⁺ (hydrolysis)", "ωB97M-V": 160.7, "PBE0-D3(BJ)": 151.2, "r²SCAN-D4": 142.6, "LC-ωPBE-D3(BJ)": 162.3, "ωB97M-V in C-PCM": 156.8}, {"member": "HF", "ωB97M-V": 160.2, "PBE0-D3(BJ)": 152.2, "r²SCAN-D4": 140.8, "LC-ωPBE-D3(BJ)": 160.2, "ωB97M-V in C-PCM": 163.5}, {"member": "F⁻", "ωB97M-V": 153.9, "PBE0-D3(BJ)": 151.5, "r²SCAN-D4": 140.8, "LC-ωPBE-D3(BJ)": 174.2, "ωB97M-V in C-PCM": 140.8}, {"member": "HF₂⁻", "ωB97M-V": 151.0, "PBE0-D3(BJ)": 141.4, "r²SCAN-D4": 132.7, "LC-ωPBE-D3(BJ)": 164.6, "ωB97M-V in C-PCM": 141.2}], "agreement": {"margin": 4.0, "all methods": {"on_each_member's_sign": {"agree": 6, "disagree": 0}, "on_each_pair's_order": {"agree": 9, "disagree": 3, "too_close_to_tell": 3}}, "PBE0-D3(BJ) against ωB97M-V": {"on_each_member's_sign": {"agree": 6, "disagree": 0}, "on_each_pair's_order": {"agree": 11, "disagree": 0, "too_close_to_tell": 4}, "mean_difference": -6.47, "mean_absolute_difference_as_percent_of_the_mean_size": 4.4, "mean_absolute_difference_in_changes_between_members_as_percent_of_their_mean_size": 16.2}, "r²SCAN-D4 against ωB97M-V": {"on_each_member's_sign": {"agree": 6, "disagree": 0}, "on_each_pair's_order": {"agree": 11, "disagree": 0, "too_close_to_tell": 4}, "mean_difference": -15.0, "mean_absolute_difference_as_percent_of_the_mean_size": 10.0, "mean_absolute_difference_in_changes_between_members_as_percent_of_their_mean_size": 21.0}, "LC-ωPBE-D3(BJ) against ωB97M-V": {"on_each_member's_sign": {"agree": 6, "disagree": 0}, "on_each_pair's_order": {"agree": 9, "disagree": 3, "too_close_to_tell": 3}, "mean_difference": 10.7, "mean_absolute_difference_as_percent_of_the_mean_size": 7.1, "mean_absolute_difference_in_changes_between_members_as_percent_of_their_mean_size": 34.2}, "ωB97M-V in C-PCM against ωB97M-V": {"on_each_member's_sign": {"agree": 6, "disagree": 0}, "on_each_pair's_order": {"agree": 13, "disagree": 0, "too_close_to_tell": 2}, "mean_difference": -4.28, "mean_absolute_difference_as_percent_of_the_mean_size": 5.3, "mean_absolute_difference_in_changes_between_members_as_percent_of_their_mean_size": 33.0}}}, {"quantity": "the free energy of the whole reaction with the neutral reagent, between separate molecules with no explicit water at 25 °C, in kJ/mol", "methods_and_checks": ["Each cluster is a free molecule, whose name gives the bond that breaks after a dash, or as atoms 1 and 2 of its SMILES, and one step's rate isn't a film's etch rate. The functionals' values are def2-TZVPD single points by PySCF 2.15.1, in SMD water unless another continuum is named, on B3LYP-D4's structures, which a learned potential proposed, and with B3LYP-D4's vibrations. Any CCSD(T) is Psi4 1.11's DLPNO, with MP2's correction to the basis limit and ωB97M-V's solvation. The separate reactants are the cluster alone, and the etchant with its waters, each at 1 mol/L but for water, which is pure.", "Against eight measured equilibria, ωB97M-V's net reactions are 28 kJ/mol (109%) too favourable for the four in which HF replaces a borate's OH, and 6 (47%) off on average for the rest.", {"for": ["HF"], "about": "Against the NBS tables (Wagman et al., J. Phys. Chem. Ref. Data 11, Suppl. 2, 1982), ωB97M-V in SMD hydrates a lone HF 14 kJ/mol (43%) too weakly, and a water 4 kJ/mol (16%) too strongly, which by itself makes the side with HF too high."}], "members": [{"member": "water", "ωB97M-V": -95.7, "PBE0-D3(BJ)": -90.2, "r²SCAN-D4": -100.4, "LC-ωPBE-D3(BJ)": -89.5, "CCSD(T)": -96.1, "ωB97M-V in C-PCM": -101.7}, {"member": "HF", "ωB97M-V": -129.9, "PBE0-D3(BJ)": -123.0, "r²SCAN-D4": -136.6, "LC-ωPBE-D3(BJ)": -122.5, "CCSD(T)": -131.2, "ωB97M-V in C-PCM": -133.5}], "agreement": {"margin": 4.0, "all methods": {"on_each_member's_sign": {"agree": 2, "disagree": 0}, "on_each_pair's_order": {"agree": 1, "disagree": 0}}, "PBE0-D3(BJ) against ωB97M-V": {"on_each_member's_sign": {"agree": 2, "disagree": 0}, "on_each_pair's_order": {"agree": 1, "disagree": 0}, "mean_difference": 6.2, "mean_absolute_difference_as_percent_of_the_mean_size": 5.5, "mean_absolute_difference_in_changes_between_members_as_percent_of_their_mean_size": 4.1}, "r²SCAN-D4 against ωB97M-V": {"on_each_member's_sign": {"agree": 2, "disagree": 0}, "on_each_pair's_order": {"agree": 1, "disagree": 0}, "mean_difference": -5.7, "mean_absolute_difference_as_percent_of_the_mean_size": 5.1, "mean_absolute_difference_in_changes_between_members_as_percent_of_their_mean_size": 5.8}, "LC-ωPBE-D3(BJ) against ωB97M-V": {"on_each_member's_sign": {"agree": 2, "disagree": 0}, "on_each_pair's_order": {"agree": 1, "disagree": 0}, "mean_difference": 6.8, "mean_absolute_difference_as_percent_of_the_mean_size": 6.0, "mean_absolute_difference_in_changes_between_members_as_percent_of_their_mean_size": 3.5}, "CCSD(T) against ωB97M-V": {"on_each_member's_sign": {"agree": 2, "disagree": 0}, "on_each_pair's_order": {"agree": 1, "disagree": 0}, "mean_difference": -0.85, "mean_absolute_difference_as_percent_of_the_mean_size": 0.8, "mean_absolute_difference_in_changes_between_members_as_percent_of_their_mean_size": 2.6}, "ωB97M-V in C-PCM against ωB97M-V": {"on_each_member's_sign": {"agree": 2, "disagree": 0}, "on_each_pair's_order": {"agree": 1, "disagree": 0}, "mean_difference": -4.8, "mean_absolute_difference_as_percent_of_the_mean_size": 4.3, "mean_absolute_difference_in_changes_between_members_as_percent_of_their_mean_size": 7.0}}}]}